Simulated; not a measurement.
{"formula": "TlIn3F10", "space_group": "Pmma", "property": "electronic permittivity and Born charges", "method": {"name": "HSE06 perturbation theory, with the ions held, on the structure from r²SCAN", "program": "dft", "known_error": "In our tests of HSE06 on 19 crystals without moments, the electronic permittivity was typically 2% from the measured one, and at worst 35% too low."}, "notes": ["The indices and the reflectance, at normal incidence, hold well below the gap and above the vibrations, and the polarisability is by Clausius and Mossotti's relation. A single permittivity is a mean over directions, and the single index and the reflectance follow from the mean electronic permittivity. The principal indices are listed lowest first, and the birefringence is their spread.", "Tensors have x along a and y in the plane of a and b, and a Born tensor is that of the atom at its site's listed position, with a row for each direction of the field. An element's sites are numbered in the structure's order.", "The structure's stability wasn't tested in HSE06.", "The values leave out spin–orbit coupling.", "The remaining notes are on the crystal's structure and ground state.", "Without spin–orbit coupling, the gap in r²SCAN of a halide of Tl or Pb is typically about 10% too narrow."], "values": {"electronic_permittivity": 2.45, "refractive_index": 1.57, "principal_refractive_indices": [1.564, 1.565, 1.567], "birefringence": 0.002, "reflectance_below_the_gap": 0.049, "electronic_polarisability_Å3_per_formula_unit": 16.1, "electronic_permittivity_tensor": [[2.45, 0, 0], [0, 2.45, 0], [0, 0, 2.45]], "born_charges_e": [{"site": "Tl", "mean": 1.61, "tensor": [[1.63, 0, 0], [0, 1.35, 0], [0, 0, 1.84]]}, {"site": "In1", "mean": 3.36, "tensor": [[3.32, 0, -0.15], [0, 3.57, 0], [0.28, 0, 3.19]]}, {"site": "In2", "mean": 3.46, "tensor": [[3.27, 0, 0.13], [0, 3.56, 0], [-0.09, 0, 3.56]]}, {"site": "F1", "mean": -1.16, "tensor": [[-0.67, 0, 0], [0, -1.96, 0], [0, 0, -0.86]]}, {"site": "F2", "mean": -1.15, "tensor": [[-1.85, 0, 0], [0, -0.82, 0], [0, 0, -0.77]]}, {"site": "F3", "mean": -1.26, "tensor": [[-1.0, 0, 0.26], [0, -1.37, 0], [0.26, 0, -1.42]]}, {"site": "F4", "mean": -1.17, "tensor": [[-1.84, 0, 0], [0, -0.76, 0.07], [0, 0.07, -0.92]]}, {"site": "F5", "mean": -1.18, "tensor": [[-0.82, 0.11, 0.07], [0.13, -1.25, 0.32], [0.03, 0.35, -1.46]]}]}, "structure": {"cell": {"a": 7.984, "b": 7.806, "c": 6.648}, "sites": [["Tl", "2e", 0.25, 0, 0.0098], ["In", "2b", 0, 0.5, 0], ["In", "4h", 0, 0.2302, 0.5], ["F", "2d", 0, 0.5, 0.5], ["F", "2f", 0.25, 0.5, 0.9034], ["F", "4i", 0.0425, 0, 0.3242], ["F", "4k", 0.25, 0.2181, 0.5869], ["F", "8l", 0.0608, 0.3017, 0.1948]], "relaxed_in": "r²SCAN", "starting_structure": "a calculated one from the Materials Cloud three-dimensional crystals database, as copied in the data set Massive Atomic Diversity"}, "ground_state": {"method": "r²SCAN", "program": "dft", "energy_above_hull_meV_per_atom": 0, "magnetic_order": "none"}, "run_times": {"this_property": ["HSE06 single point (28 atoms, 8 k-points): 16 s on 16 vCPUs (AMD EPYC).", "HSE06 DFPT permittivity and Born charges with their ground state (28 atoms, 8 k-points, further k-points of its own for the field's response): 99 s on 16 vCPUs (AMD EPYC).", "Together these used 31 vCPU-minutes."]}}